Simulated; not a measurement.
{"formula": "Ba3Ag3Zn", "space_group": "C2/m", "property": "orbital make-up of the electronic states", "method": {"name": "r²SCAN, with Löwdin's projections of the states", "program": "our DFT code", "known_error": "In our tests on 61 crystals, our DFT code and VASP agreed within 0.05 eV on a centre and 1 point on a share nine times in ten, but another choice of orbitals often changes a share by 10 to 60% of itself, and typically moves a centre by 0.1 eV, or by 0.3 for an early metal's d and 0.7 for a metal's p."}, "notes": ["Our DFT code projects the states on free atoms' orbitals, made orthogonal by Löwdin's method, and our own script averages over energy, so counts and shares are approximate.", "A shell's centre is the mean energy of the middle 80% of its filled states, over all its element's atoms, and its marks are the means around their 10% and 90% points. Its count includes its share of the bonds, so a formally empty shell has one too.", "In our tests against measurement (in arXiv:1505.05245 and arXiv:2007.11150), r²SCAN put the d states of Zn and Cd 1.6 to 3.2 eV too high.", "Energies are from the Fermi level, and states are counted down to −12 eV, or −17 for Ba 5p and Zn 3d. A shell may have gaps between its marks, so its centre is a mean and needn't be a level. Weight in a distant band can pull a mark far out, and the centre too.", "Densities of states are of both spins, and are converged to about 5%, except beside narrow peaks and in dips. Those at the Fermi level are averaged over about 0.1 eV, so beside a steep edge they take in its tail.", "The rest of the states lies in shells that aren't named, such as most elements' outer s, or in no orbital, as between the atoms. Most metals' empty p shells aren't projected on, so their neighbours' counts and shares take in part of that weight.", "The empty d shell of Ba is projected on for the shares, and not for the counts.", "The d shell of Ba is wide enough to take in part of the neighbours' states, so its weight at the Fermi level can be too high.", "These states are calculated without spin–orbit coupling, which would split Ba 5p."], "structure": {"cell": {"a": 12.367, "b": 4.68, "c": 17.042, "beta": 109.53}, "sites": [["Ba", "4i", 0.0348, 0, 0.2697], ["Ba", "4i", 0.1737, 0, 0.578], ["Ba", "4i", 0.3244, 0, 0.9002], ["Ag", "4i", 0.0617, 0, 0.942], ["Ag", "4i", 0.3319, 0, 0.2618], ["Ag", "4i", 0.4698, 0, 0.5775], ["Zn", "4i", 0.3953, 0, 0.1195]], "relaxed_in": "r²SCAN", "starting_structure": "a calculated one from the Alexandria database"}, "values": {"filled_shells": {"Ba 5p": {"electrons_per_atom": 6.0, "centre_eV": -14.35, "lower_mark_eV": -14.6, "upper_mark_eV": -14.1}, "Ag 4d": {"electrons_per_atom": 9.9, "centre_eV": -4.97, "lower_mark_eV": -5.4, "upper_mark_eV": -4.5}, "Zn 3d": {"electrons_per_atom": 10.0, "centre_eV": -7.52, "lower_mark_eV": -7.6, "upper_mark_eV": -7.5}}, "states_at_the_fermi_level_per_eV_per_atom": 0.64, "mean_states_per_eV_per_atom_in_ranges_from_the_fermi_level": {"−1.5 to 0 eV": 0.4, "−0.3 to 0 eV": 0.66, "0 to 0.3 eV": 0.69, "0 to 1.5 eV": 1.05}, "shares_at_the_fermi_level_percent": {"Ba 5d": 61, "Ag 4d": 2, "the rest": 37}, "states_at_the_fermi_level_per_eV_per_atom_of_its_element": {"Ba 5d": 0.91, "Ag 4d": 0.027, "Zn 3d": 0.004}}, "ground_state": {"method": "r²SCAN", "program": "our DFT code", "energy_above_hull_meV_per_atom": 15, "magnetic_order": "none"}, "notes_on_the_results": {"notes": ["Within 1.5 eV of the Fermi level the density of states, per eV and atom and averaged over about 0.1 eV, is highest (1.38) at +1.00 eV. Within 1.5 eV of the Fermi level it is lowest (0.17) at −1.05 eV."]}, "run_times": {"this_property": ["Our DFT code, r²SCAN single point with density of states, 2 runs (14 atoms, 8×8×8 k-mesh, 15×15×15 k-mesh for the density of states): 5.0 to 6.0 min each on 16 vCPUs (AMD EPYC).", "Of these, the runs added for the analysis of the shells (methods run: r²SCAN) used 80 vCPU-minutes.", "Of these, the runs added for the analysis of the Fermi level (methods run: r²SCAN) used 95 vCPU-minutes.", "A calculation may also rest on runs that weren't added for it."]}}